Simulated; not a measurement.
{"formula": "Cu2Cr3NbS8", "space_group": "P222_1", "property": "magnetic ground state among collinear orders", "method": {"name": "r²SCAN", "program": "dft", "known_error": "On metals of V to Ni other than oxides and halides in our tests, it told rightly whether a magnet has a net moment or is an antiferromagnet in 82 of 96, made strong magnets' net moments 14% too large on average, and gave moments to 13 of 22 that have no magnetic order. Its competing phases and elements may have used any of our builds. Put on one zero, their energies agreed within 0.13 meV per atom in nine of ten, but about one magnetic run in fifty ended in another state."}, "notes": ["The moments are spins alone, and a site's is that within a sphere whose radius is about 0.4 of its atom's shortest bond.", "A label such as Cu1 counts that element's sites, in the structure's order.", "Plain r²SCAN's moments in the antiferromagnetic metals that we tested were about right where the measured ones are large, but 1 to 2 μB too high where those are about 2 μB or less. Plain r²SCAN also gives moments, small or large, to many metals that have no magnetic order.", "Without a U, r²SCAN can turn an insulating sulfide or selenide with moments into a metal, as r²SCAN did GaV₄S₈ in our tests, though most such metals had no gap in HSE06 either."], "caution": "Some of these results are doubtful; see the notes after them.", "values": {"magnetic_order": "antiferromagnetic", "kind_of_order_is_decided_in_this_method": false, "net_moment_μB_per_formula_unit": 0.0, "site_moments_μB": {"Cu1": [0.04, -0.04], "Cu2": [0.03, -0.03], "Cr1": [2.75, -2.75], "Cr2": [2.72, -2.72], "S1": [0.04, -0.04], "S3": [0.09, -0.09], "S4": [0.08, -0.08]}, "list_of_orders": [{"order": "the ground state's order (spins opposed in none of the Cr1–Cr1 pairs at 3.49 Å, none of the Cr1–Cr2 pairs at 3.50 Å, none of the Cr2–Cr2 pairs at 3.57 Å, none at 6.03 Å, half at 6.06 Å and all at 6.09 Å)", "energy_meV_per_magnetic_atom": -3.5}, {"order": "spins opposed in none of the Cr1–Cr1 pairs at 3.49 Å, none of the Cr1–Cr2 pairs at 3.50 Å, all of the Cr2–Cr2 pairs at 3.57 Å, none at 6.03 Å, half at 6.06 Å and all at 6.09 Å", "energy_meV_per_magnetic_atom": -1.9}, {"order": "spins opposed in none of the Cr1–Cr1 pairs at 3.49 Å, none of the Cr1–Cr2 pairs at 3.50 Å, all of the Cr2–Cr2 pairs at 3.57 Å, none at 6.03 Å, none at 6.06 Å and none at 6.09 Å", "energy_meV_per_magnetic_atom": -0.1}, {"order": "parallel spins", "energy_meV_per_magnetic_atom": 0}, {"order": "spins opposed in all of the Cr1–Cr1 pairs at 3.49 Å, half of the Cr1–Cr2 pairs at 3.50 Å, none of the Cr2–Cr2 pairs at 3.57 Å, all at 6.03 Å, all at 6.06 Å and all at 6.09 Å", "energy_meV_per_magnetic_atom": 11.6}]}, "structure": {"cell": {"a": 7.099, "b": 9.907, "c": 6.982}, "sites": [["Cu", "2c", 0, 0.1137, 0.25], ["Cu", "2d", 0.5, 0.3632, 0.25], ["Cr", "2a", 0.5013, 0, 0], ["Cr", "4e", 0.2513, 0.2492, 0.7525], ["Nb", "2b", 0.0199, 0.5, 0], ["S", "4e", 0.0037, 0.2533, 0.5114], ["S", "4e", 0.2479, 0.4978, 0.7456], ["S", "4e", 0.2673, 0.0098, 0.7514], ["S", "4e", 0.4983, 0.2412, 0.5197]], "relaxed_in": "r²SCAN", "starting_structure": "a calculated one from the Materials Project"}, "ground_state": {"method": "r²SCAN", "program": "dft", "energy_above_hull_meV_per_atom": 2}, "notes_on_the_results": {"notes": ["By their coarse meshes of k-points, the list's energies can be several meV off.", "The magnetic order is undecided, since the lowest states are too close to rank with confidence. One of them has a net moment of 8.8 μB per formula unit, and the values are for another. Spins are parallel out to 6.03 Å, and opposed in half of the Cr2–Cr2 pairs at 6.06 Å and in none of the Cr1–Cr2 pairs at 6.07 Å. The spins form (010) layers 2.5 to 5.0 Å apart, three up and three down.", "This is the lowest state found from 28 collinear starts. The list's distances and energies, per Cr, are from rougher runs with fewer k-points, on the structure relaxed from parallel spins. With the full k-points, and relaxed only where that promised a gain, this state lies 3.5 meV per Cr below parallel spins. Relaxing this order promised next to no gain, so its structure is the one to which the parallel start relaxed. The list leaves out further states, from +7.1 up."]}}